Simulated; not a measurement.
{"formula": "BaRh2AsP", "space_group": "I4mm", "property": "plasma frequency and Fermi velocity", "method": {"name": "r²SCAN", "program": "The DFT code and BoltzTraP2 26.3.1", "known_error": "In our tests on 28 metals, its plasma frequencies missed the measured ones by 13% in the median and were mostly too high, most of all in the magnets Fe and FeSn, at 1.7 and 2.6 times the measured."}, "notes": ["BoltzTraP2 interpolated the bands from 210 irreducible k-points. The sums over the Fermi surface are at 300 K, without spin–orbit coupling. The plasma frequency is Drude's, unscreened. All electrons are taken to have one mean free path λ, which isn't calculated. Correlations that make electrons heavier are left out."], "structure": {"cell": {"a": 3.989, "c": 12.952}, "sites": [["Ba", "2a", 0, 0, 0], ["Rh", "4b", 0, 0.5, 0.2388], ["As", "2a", 0, 0, 0.3508], ["P", "2a", 0, 0, 0.6465]], "relaxed_in": "r²SCAN", "starting_structure": "a calculated one from the Open Quantum Materials Database"}, "values": {"plasma_frequency_eV": 4.05, "rms_fermi_velocity_1e5_m_per_s": 4.44, "resistivity_times_mean_free_path_1e-16_ohm_m2": 14.6, "lowest_plasma_frequency_eV": 3.62, "highest_plasma_frequency_eV": 4.25, "resistivity_times_mean_free_path_along_best_axis_1e-16_ohm_m2": 13.3, "resistivity_times_mean_free_path_along_worst_axis_1e-16_ohm_m2": 18.4}, "ground_state": {"method": "r²SCAN", "program": "dft", "energy_above_hull_meV_per_atom": 2, "magnetic_order": "none"}, "notes_on_the_results": {"notes": ["The plasma frequency is 4.25 eV in the ab plane and 3.62 along c, with a root mean square of 4.05. On their own k-mesh, these sums have 0.66 states per eV and atom at the Fermi level.", "The resistivity times λ is 13.3 × 10⁻¹⁶ Ω m² in the ab plane and 18.4 along c, with a harmonic mean of 14.6."]}, "run_times": {"this_property": ["r²SCAN single point with band energies, 3 runs (5 atoms, 400 k-points): from 17 s (bands at 87 k-points) to 45 s (bands at 320 k-points) on 4 vCPUs (AMD EPYC), summing to 90 s.", "BoltzTraP2, band interpolation and Boltzmann transport, 2 runs (5 atoms, 4 bands): 4 s (87 irreducible k-points) and 4 s (210 irreducible k-points) on 4 vCPUs (AMD EPYC).", "Together these used 6.5 vCPU-minutes."]}}